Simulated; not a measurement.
{"formula": "Ag2ScInO4", "space_group": "P-3m1", "property": "phonon spectrum", "method": {"name": "harmonic phonons by finite displacements in r²SCAN", "program": "The DFT code for the forces and phonopy 4.13 for the interpolation, with our own scripts for the force constants and sums", "known_error": "In our tests of r²SCAN on insulators without moments, the highest optical frequency at Γ, without any longitudinal shift, was typically 1.3% from the measured one (91 crystals) and the entropy at 298 K 1.2% (62), with nine in ten within about 6 and 4%, but one soft polar mode was 30% too low."}, "notes": ["The force constants are from frozen waves at 8 distinct wavevectors, on a superlattice that is at least 12 Å across.", "The LO–TO splitting is from Born charges and ε∞ found by perturbation theory with r²SCAN.", "The optical frequencies at Γ are without the shift of the longitudinal modes.", "The sums over the modes are given whether or not the crystal survives to each temperature, and leave out anharmonicity and thermal expansion.", "An instability between the calculated wavevectors could be missed, as could a weak one to a uniform strain.", "The Debye temperature is that of a Debye spectrum with the same mean frequency, and can lie far from the usual one, which rests on the sound waves.", "The dispersion's lines are in the reciprocal axes of the conventional cell, and run from Γ up to the wave that doubles the primitive cell. A point with * is interpolated, which is least sure for the lowest branches, and can make a real mode imaginary. At ζ = 0 the longitudinal modes have their shift for that direction.", "The remaining notes are on the crystal's structure and ground state.", "r²SCAN puts Cu's and Ag's filled d levels too high, so such a compound's gap is typically 0.8 to 1.5 eV too narrow, and can close."], "values": {"has_imaginary_modes": false, "highest_frequency_cm-1": 672, "optical_frequencies_at_gamma_cm-1": [30, 30, 62, 62, 88, 88, 175, 186, 287, 324, 324, 351, 351, 368, 368, 389, 389, 531, 624, 635, 663], "highest_longitudinal_frequency_at_gamma_cm-1": 671, "frequencies_at_zone_boundary_cm-1": {"A": [16, 16, 19, 19, 73, 73, 81, 81, 89, 103, 224, 283, 323, 323, 354, 354, 365, 365, 390, 390, 623, 629, 662, 672], "M": [63, 64, 65, 70, 102, 132, 138, 156, 175, 207, 271, 337, 348, 359, 363, 423, 431, 444, 452, 467, 534, 543, 572, 574], "L": [64, 64, 65, 67, 108, 132, 134, 154, 177, 207, 271, 339, 347, 355, 366, 423, 432, 439, 458, 467, 530, 552, 560, 580]}, "dispersion_cm-1": {"(ζ, 0, 0)": {"ζ = 0": [0, 0, 0, 30, 30, 62, 62, 88, 88, 175, 186, 287, 324, 345, 351, 351, 368, 389, 389, 512, 531, 624, 635, 663], "ζ = 1/8*": [22, 39, 56, 62, 62, 67, 98, 106, 142, 181, 181, 277, 327, 346, 366, 379, 385, 388, 407, 512, 531, 590, 615, 653], "ζ = 1/4": [54, 57, 62, 64, 66, 101, 145, 154, 166, 197, 246, 264, 333, 344, 371, 380, 403, 405, 461, 501, 533, 540, 594, 630], "ζ = 3/8*": [62, 62, 65, 69, 87, 124, 144, 154, 192, 203, 249, 335, 336, 349, 373, 388, 418, 431, 464, 483, 527, 546, 572, 600], "ζ = 1/2": [63, 64, 65, 70, 102, 132, 138, 156, 175, 207, 271, 337, 348, 359, 363, 423, 431, 444, 452, 467, 534, 543, 572, 574]}, "(ζ, ζ, 0)": {"ζ = 0": [0, 0, 0, 30, 30, 62, 62, 88, 88, 175, 186, 287, 324, 345, 351, 351, 368, 389, 389, 512, 531, 624, 635, 663], "ζ = 1/6*": [59, 62, 64, 65, 67, 124, 146, 160, 185, 207, 235, 285, 343, 366, 371, 372, 387, 421, 472, 503, 522, 538, 585, 620], "ζ = 1/4": [59, 66, 66, 69, 96, 138, 147, 171, 189, 241, 266, 346, 354, 371, 384, 391, 399, 427, 482, 493, 516, 548, 553, 583], "ζ = 1/3*": [58, 67, 67, 68, 107, 145, 145, 146, 226, 226, 340, 340, 341, 380, 380, 406, 406, 419, 485, 508, 522, 522, 560, 560], "ζ = 1/2": [63, 64, 65, 70, 102, 132, 138, 156, 175, 207, 271, 337, 348, 359, 363, 423, 431, 444, 452, 467, 534, 543, 572, 574]}, "(0, 0, ζ)": {"ζ = 0": [0, 0, 0, 30, 30, 62, 62, 88, 88, 175, 186, 289, 324, 324, 351, 351, 368, 368, 389, 389, 624, 627, 663, 671], "ζ = 1/8*": [4, 4, 24, 29, 29, 63, 63, 87, 87, 161, 198, 288, 324, 324, 351, 351, 367, 367, 389, 389, 624, 628, 663, 671], "ζ = 1/4*": [8, 8, 26, 26, 48, 67, 67, 85, 85, 141, 212, 286, 324, 324, 352, 352, 366, 366, 389, 389, 623, 629, 662, 671], "ζ = 3/8*": [13, 13, 22, 22, 71, 71, 72, 83, 83, 120, 221, 284, 323, 323, 353, 353, 366, 366, 390, 390, 623, 629, 662, 672], "ζ = 1/2": [16, 16, 19, 19, 73, 73, 81, 81, 89, 103, 224, 283, 323, 323, 354, 354, 365, 365, 390, 390, 623, 629, 662, 672]}}, "density_of_states": {"bin_width_cm-1": 40, "percent_of_modes": [1, 18, 6, 8, 6, 4, 4, 1, 9, 12, 7, 4, 4, 8, 5, 3, 1]}, "mean_frequency_cm-1": 300, "mean_frequency_by_element_cm-1": {"Ag": 107, "Sc": 265, "In": 179, "O": 435}, "debye_temperature_of_the_mean_frequency_K": 575, "widest_gap_cm-1": 0, "zero_point_energy_meV_per_atom": 55.7, "vibrational_free_energy_meV_per_atom": {"50 K": 55, "100 K": 52, "200 K": 39, "298 K": 17, "600 K": -87, "1000 K": -282}, "vibrational_entropy_J_per_K_mol_atoms": {"50 K": 3.1, "100 K": 8.3, "200 K": 17.4, "298 K": 24.8, "600 K": 40.4, "1000 K": 52.7}, "isochoric_heat_capacity_J_per_K_mol_atoms": {"50 K": 5.2, "100 K": 9.9, "200 K": 16.8, "298 K": 20.3, "600 K": 23.6, "1000 K": 24.4}, "isochoric_specific_heat_at_298_K_J_per_g_K": 0.369, "mean_on_site_force_constant_N_per_m": {"Ag": 127, "Sc": 222, "In": 283, "O": 191}, "rms_displacement_along_one_axis_at_298_K_Å": {"Ag": 0.115, "Sc": 0.076, "In": 0.074, "O": 0.081}, "rms_displacement_along_one_axis_at_0_K_Å": {"Ag": 0.045, "Sc": 0.042, "In": 0.033, "O": 0.053}, "rms_displacement_by_axis_at_298_K_Å": {"Ag": {"c": 0.072, "perpendicular to c": 0.131}, "Sc": {"c": 0.09, "perpendicular to c": 0.068}, "In": {"c": 0.086, "perpendicular to c": 0.068}, "O": {"c": 0.077, "perpendicular to c": 0.082}}}, "structure": {"cell": {"a": 3.243, "c": 12.524}, "sites": [["Ag", "2d", "1/3", "2/3", 0.246], ["Sc", "1a", 0, 0, 0], ["In", "1b", 0, 0, 0.5], ["O", "2d", "1/3", "2/3", 0.0805], ["O", "2d", "1/3", "2/3", 0.4126]], "relaxed_in": "r²SCAN", "starting_structure": "a calculated one from the Open Quantum Materials Database"}, "ground_state": {"method": "r²SCAN", "program": "dft", "energy_above_hull_meV_per_atom": 3, "magnetic_order": "none"}, "notes_on_the_results": {"notes": ["The zone's boundary is listed only where a wave doubles the cell. The softest mode there has 56% of its kinetic energy on In, 29% on Ag and 15% on O, and moves the atoms mostly perpendicular to c.", "The spectrum has no gap wider than 6 cm⁻¹."]}, "run_times": {"this_property": ["r²SCAN single point, 11 runs (8 atoms, 288 k-points): 14 to 43 s each on 4 vCPUs (AMD EPYC), summing to 4.9 min.", "r²SCAN single point, 51 runs: from 15 s (16 atoms, 144 k-points) to 41 s (32 atoms, 72 k-points) on 16 vCPUs (AMD EPYC), summing to 22 min.", "r²SCAN DFPT permittivity and Born charges with their ground state (8 atoms, 225 k-points, further k-points of its own for the field's response): 12 s on 16 vCPUs (AMD EPYC).", "phonopy, phonon spectrum and thermal properties from given force constants (8 atoms): 3 s on 4 vCPUs (AMD EPYC).", "phonopy, phonon density of states from given force constants (8 atoms): 2 s on 4 vCPUs (AMD EPYC).", "phonopy, phonon dispersion from given force constants (8 atoms): 2 s on 4 vCPUs (AMD EPYC).", "Together these used 6.3 vCPU-hours."]}}